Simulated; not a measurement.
{"formula": "Ta2MoPd", "space_group": "P4/mmm", "property": "plasma frequency and Fermi velocity", "method": {"name": "r²SCAN", "program": "The DFT code and BoltzTraP2 26.3.1", "known_error": "In our tests on 28 metals, its plasma frequencies missed the measured ones by 13% in the median and were mostly too high, most of all in the magnets Fe and FeSn, at 1.7 and 2.6 times the measured."}, "notes": ["BoltzTraP2 interpolated the bands from 288 irreducible k-points. The sums over the Fermi surface are at 300 K, without spin–orbit coupling. The plasma frequency is Drude's, unscreened. All electrons are taken to have one mean free path λ, which isn't calculated. Correlations that make electrons heavier are left out."], "structure": {"cell": {"a": 3.255, "c": 6.263}, "sites": [["Ta", "2g", 0, 0, 0.2393], ["Mo", "1c", 0.5, 0.5, 0], ["Pd", "1d", 0.5, 0.5, 0.5]], "relaxed_in": "r²SCAN", "starting_structure": "a calculated one from the Alexandria database"}, "values": {"plasma_frequency_eV": 5.38, "rms_fermi_velocity_1e5_m_per_s": 4.83, "resistivity_times_mean_free_path_1e-16_ohm_m2": 8.67, "lowest_plasma_frequency_eV": 5.08, "highest_plasma_frequency_eV": 5.93, "resistivity_times_mean_free_path_along_best_axis_1e-16_ohm_m2": 7.71, "resistivity_times_mean_free_path_along_worst_axis_1e-16_ohm_m2": 9.24}, "ground_state": {"method": "r²SCAN", "program": "dft", "energy_above_hull_meV_per_atom": 84, "magnetic_order": "none"}, "notes_on_the_results": {"notes": ["The plasma frequency is 5.08 eV in the ab plane and 5.93 along c, with a root mean square of 5.38. On their own k-mesh, these sums have 0.79 states per eV and atom at the Fermi level.", "The resistivity times λ is 9.24 × 10⁻¹⁶ Ω m² in the ab plane and 7.71 along c, with a harmonic mean of 8.67."]}, "run_times": {"this_property": ["r²SCAN single point with band energies, 3 runs (4 atoms, 648 k-points): from 6 s (bands at 108 k-points) to 7 s (bands at 320 k-points) on 4 vCPUs (AMD EPYC), summing to 20 s.", "BoltzTraP2, band interpolation and Boltzmann transport, 2 runs (4 atoms, 6 bands): 6 s (108 irreducible k-points) and 7 s (288 irreducible k-points) on 4 vCPUs (Intel Xeon).", "Together these used 2.2 vCPU-minutes."]}}